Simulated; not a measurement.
{"formula": "Li4SnSiO6", "space_group": "C2", "property": "Mössbauer parameters", "of": {"nucleus": "119Sn"}, "method": {"name": "r²SCAN", "program": "dft", "known_error": "In our tests its isomer shifts missed 27 measured ones by 0.12 mm/s on average, and its splittings were typically a quarter off, and too large for tin(II)."}, "notes": ["The parameters are for atoms at rest. Velocities are for the γ ray of 23.87 keV. The splitting has the sign of eQVzz, for the excited level's tabulated quadrupole moment Q of −132 mb (Stone, IAEA, INDC(NDS)-0833, 2021).", "The isomer shift is against CaSnO₃ or SnO₂, from the density at the nucleus by a straight line that is fitted to the measured shifts of 27 sites. How well it ranks similar crystals hasn't been tested.", "Spin–orbit coupling is left out, which can move the gradients at and beside Sn. In our tests it moved some heavy elements' by next to nothing, and Bi's in Bi₂Se₃ by over half.", "The remaining notes are on the crystal's structure and ground state.", "The gap in r²SCAN is typically 20 to 30% too narrow, by our tests."], "structure": {"cell": {"a": 5.031, "b": 8.793, "c": 5.038, "beta": 108.67}, "sites": [["Li", "2a", 0, 0, 0], ["Li", "2a", 0, 0.3021, 0], ["Li", "2a", 0, 0.6261, 0], ["Li", "2b", 0, 0.4732, 0.5], ["Sn", "2b", 0, 0.8078, 0.5], ["Si", "2b", 0, 0.1409, 0.5], ["O", "4c", 0.2112, 0.9906, 0.7231], ["O", "4c", 0.2241, 0.1447, 0.2823], ["O", "4c", 0.2251, 0.2829, 0.7226]], "relaxed_in": "r²SCAN", "starting_structure": "a calculated one from the Open Quantum Materials Database"}, "values": {"sites": {"Sn": {"isomer_shift_mm_per_s": 0.17, "quadrupole_splitting_mm_per_s": -0.48, "Vzz_1e21_V_per_m2": 5.77, "asymmetry": 0.05, "Vzz_axis": "at 57° to its shortest bond (to O)"}}}, "ground_state": {"method": "r²SCAN", "program": "dft", "energy_above_hull_meV_per_atom": 69, "magnetic_order": "none"}, "notes_on_the_results": {"notes": ["By Löwdin's projections, Sn's valence shell holds 0.81 s and 1.55 p electrons, of which the p orbital along the axis of Vzz holds 0.52 electrons, and the two across it 0.52 each on average. These counts move charge from anions to cations, so they compare only between sites with like neighbours, and to about 0.03 electron. In our tests an imbalance of under 0.2 electron followed the gradient poorly. In a few test crystals an s electron was worth about +3.6 mm/s of shift, and a p electron −0.4."]}, "run_times": {"this_property": ["r²SCAN single point with electric field gradients (12 atoms, 360 k-points): 21 s on 4 vCPUs (Intel Xeon).", "r²SCAN single point (12 atoms, 360 k-points): 48 s on 4 vCPUs (Intel Xeon).", "Together these used 4.6 vCPU-minutes."]}}